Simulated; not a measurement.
{"formula": "LaTiNbO6", "space_group": "C2", "property": "core-level binding energy in X-ray photoemission", "of": {"line": "Nb 3d5/2"}, "method": {"name": "HSE06 without the valence electrons' spin–orbit coupling, with a core electron taken out of one atom in a supercell of 54 atoms, and the valence electrons relaxed (ΔSCF)", "program": "dft", "known_error": "In our tests without moments, this calculation in HSE06 put 15 measured lines of elements past Ti too low by 0.4 to 2.8 eV, so only differences between one element's crystals should be set against measurements."}, "notes": ["The hole leaves the supercell charged. The DFT code adds 0.49 eV for its periodic images, with the electrons' permittivity of 4.1 to 5.2 that it gives in r²SCAN.", "Counted from the valence band's top, an energy tells as much of that top as of the atom's charge, and a spectrum that is counted from the Fermi level would lie higher.", "The energies are the calculation's own, with no measured line to set their scale. In the supercell, the DFT code's search for a lower state of the electrons was off. Satellites, vibrations and surfaces are left out.", "The remaining notes are on the crystal's structure and ground state.", "In a wide-gap oxide of Ti, V, Nb, Ta, Mo or W, the gap in r²SCAN is typically 0 to 15% below the measured edge of absorption, by our tests."], "structure": {"cell": {"a": 11.191, "b": 8.858, "c": 5.273, "beta": 115.06}, "sites": [["La", "2a", 0, 0, 0], ["La", "2b", 0, 0.3796, 0.5], ["Ti", "4c", 0.236, 0.6059, 0.2023], ["Nb", "4c", 0.2304, 0.77, 0.6955], ["O", "4c", 0.1411, 0.6063, 0.7931], ["O", "4c", 0.1406, 0.1498, 0.4041], ["O", "4c", 0.141, 0.2279, 0.9029], ["O", "4c", 0.1406, 0.7678, 0.2865], ["O", "4c", 0.1404, 0.9343, 0.7724], ["O", "4c", 0.1462, 0.4467, 0.2785]], "relaxed_in": "r²SCAN", "starting_structure": "a calculated one from the Materials Project"}, "values": {"binding_energy_from_the_valence_band_top_eV": 202.75, "counted_from": "the valence band's top"}, "ground_state": {"method": "r²SCAN", "program": "dft", "energy_above_hull_meV_per_atom": 14, "magnetic_order": "none"}, "notes_on_the_results": {"notes": ["The same calculation in plain r²SCAN gives 204.53 eV. Part of that difference is the core's own, and alike in all of the element's crystals.", "The remaining notes are on the crystal's structure and ground state.", "The crystal lies 14 meV per atom above another structure of this formula, one from the Materials Project in space group Pna2_1."]}, "run_times": {"this_property": ["HSE06 single point (18 atoms, 18 k-points): 15 s on 16 vCPUs (AMD EPYC).", "r²SCAN DFPT permittivity and Born charges with their ground state (18 atoms, 45 k-points, further k-points of its own for the field's response): 12 s on 16 vCPUs (AMD EPYC).", "pydefect, image-charge correction: 3 s on 4 vCPUs (AMD EPYC).", "HSE06 ΔSCF core-level binding energy from a ground state and a spin-polarised core-hole run (54 atoms, 6 k-points): 19 min on 16 vCPUs (AMD EPYC).", "r²SCAN single point (18 atoms, 18 k-points): 10 s on 4 vCPUs (Intel Xeon).", "r²SCAN ΔSCF core-level binding energy from a ground state and a spin-polarised core-hole run (54 atoms, 6 k-points): 59 s on 16 vCPUs (Intel Xeon).", "Together these used 5.6 vCPU-hours."]}}